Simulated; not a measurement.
{"formula": "YZr2P3", "space_group": "Immm", "property": "orbital make-up of the electronic states", "method": {"name": "r²SCAN, with Löwdin's projections of the states", "program": "our DFT code", "known_error": "In our tests on 61 crystals, our DFT code and VASP agreed within 0.05 eV on a centre and 1 point on a share nine times in ten, but another choice of orbitals often changes a share by 10 to 60% of itself, and typically moves a centre by 0.1 eV, or by 0.3 for an early metal's d and 0.7 for a metal's p."}, "notes": ["Our DFT code projects the states on free atoms' orbitals, made orthogonal by Löwdin's method, and our own script averages over energy, so counts and shares are approximate.", "A shell's centre is the mean energy of the middle 80% of its filled states, over all its element's atoms, and its marks are the means around their 10% and 90% points. Its count includes its share of the bonds, so a formally empty shell has one too.", "Energies are from the Fermi level, and states are counted down to −17 eV. A shell may have gaps between its marks, so its centre is a mean and needn't be a level. Weight in a distant band can pull a mark far out, and the centre too.", "Densities of states are of both spins, and are converged to about 5%, except beside narrow peaks and in dips. Those at the Fermi level are averaged over about 0.1 eV, so beside a steep edge they take in its tail.", "The rest of the states lies in shells that aren't named, such as most elements' outer s, or in no orbital, as between the atoms. Most metals' empty p shells aren't projected on, so their neighbours' counts and shares take in part of that weight.", "The d shell of Y is wide enough to take in part of the neighbours' states, so its weight in the filled states and at the Fermi level can be too high."], "values": {"filled_shells": {"Y 4d": {"electrons_per_atom": 2.2, "centre_eV": null, "lower_mark_eV": null, "upper_mark_eV": -1.1}, "Zr 4d": {"electrons_per_atom": 3.0, "centre_eV": -3.43, "lower_mark_eV": null, "upper_mark_eV": -0.6}, "P 3p": {"electrons_per_atom": 3.9, "centre_eV": -3.75, "lower_mark_eV": -5.2, "upper_mark_eV": -2.2}}, "states_at_the_fermi_level_per_eV_per_atom": 0.34, "mean_states_per_eV_per_atom_in_ranges_from_the_fermi_level": {"−1.5 to 0 eV": 0.22, "−0.3 to 0 eV": 0.33, "0 to 0.3 eV": 0.4, "0 to 1.5 eV": 0.6}, "shares_at_the_fermi_level_percent": {"Zr 4d": 63, "P 3p": 16, "Y 4d": 14, "the rest": 7}, "states_at_the_fermi_level_per_eV_per_atom_of_its_element": {"Y 4d": 0.28, "Zr 4d": 0.66, "P 3p": 0.11}}, "structure": {"cell": {"a": 3.82, "b": 5.409, "c": 11.467}, "sites": [["Y", "2a", 0, 0, 0], ["Zr", "4i", 0, 0, 0.3375], ["P", "2d", 0.5, 0, 0.5], ["P", "4j", 0.5, 0, 0.1745]], "relaxed_in": "r²SCAN", "starting_structure": "a calculated one from the Alexandria database"}, "ground_state": {"method": "r²SCAN", "program": "our DFT code", "energy_above_hull_meV_per_atom": 44, "magnetic_order": "none"}, "notes_on_the_results": {"notes": ["Part of Y 4d lies far down, among the s bands, which pull its lower mark down to −10.2 eV, and can pull its centre too, which comes out at −3.99 eV, so neither is given as a value.", "Part of Zr 4d lies far down, among the s bands, which pull its lower mark down to −8.2 eV, so that isn't given as a value.", "Within 1.5 eV of the Fermi level the density of states, per eV and atom and averaged over about 0.1 eV, is highest (0.76) at +0.95 eV. Within 1.5 eV of the Fermi level it is lowest (0.12) at the lower end of that range."]}, "run_times": {"this_property": ["Our DFT code, r²SCAN single point with density of states (6 atoms, 10×10×10 k-mesh, 18×18×18 k-mesh for the density of states): 25 s on 16 vCPUs (AMD EPYC)."]}}